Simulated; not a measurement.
{"formula": "BaRhPdSi2", "space_group": "I-4m2", "property": "relaxed structure and formation energy", "method": {"name": "r²SCAN", "program": "dft", "known_error": "On alloys and other crystals with few anions or none in our tests, it missed measured formation enthalpies by 0.05 eV per atom and volumes by 1.5% on average. Its competing phases and elements may have used any of our builds. Put on one zero, their energies agreed within 0.13 meV per atom in nine of ten, but about one magnetic run in fifty ended in another state."}, "notes": ["A learned potential took the relaxation's first steps, and DFT finished it. No distortion of lower symmetry was looked for, except any that an order of spins or orbitals brings, so the crystal may be unstable against one.", "The hull is built from a list of measured and predicted phases of these elements, in the same method. Most of those were relaxed by a learned potential and then loosely by DFT, which in a few left the potential's cell as it was.", "In our tests the cohesive energies of 22 transition metals missed by 0.4 eV per atom on average, and a compound carries its elements' errors in proportion.", "The states at the Fermi level are averaged over about 0.1 eV.", "Our list of phases has no other structure of this formula, so none was compared."], "structure": {"cell": {"a": 4.12, "c": 12.5}, "sites": [["Ba", "2a", 0, 0, 0], ["Rh", "2c", 0, 0.5, 0.25], ["Pd", "2d", 0, 0.5, 0.75], ["Si", "4e", 0, 0, 0.3463]], "relaxed_in": "r²SCAN", "before_relaxation": {"source": "a calculated one from the Alexandria database", "space_group": "I-4m2", "cell": {"a": 4.226, "c": 11.945}, "sites": [["Ba", "2a", 0, 0, 0], ["Rh", "2c", 0, 0.5, 0.25], ["Pd", "2d", 0, 0.5, 0.75], ["Si", "4e", 0, 0, 0.3475]]}}, "values": {"formation_energy_eV_per_atom": -0.77, "energy_above_hull_meV_per_atom": 95, "cohesive_energy_eV_per_atom": 4.95, "band_gap_eV": 0.0, "states_at_fermi_level_per_eV_per_atom": 0.64, "unenhanced_sommerfeld_coefficient_mJ_per_K2_per_mol_of_atoms": 1.51, "density_g_per_cm3": 6.3, "volume_Å3_per_atom": 21.22, "magnetic_order": "none", "dimensions_of_bonding": 3, "is_polar": false, "nearest_neighbours_Å": {"Pd–Si": 2.39, "Rh–Si": 2.39, "Ba–Si": 3.49}, "neighbours": {"Ba": "8 Si at 3.49 Å, 4 Rh at 3.74 Å, 4 Pd at 3.74 Å and 4 Ba at 4.12 Å", "Rh": "4 Si at 2.39 Å, 4 Pd at 2.91 Å and 4 Ba at 3.74 Å", "Pd": "4 Si at 2.39 Å, 4 Rh at 2.91 Å and 4 Ba at 3.74 Å", "Si": "2 Rh at 2.39 Å, 2 Pd at 2.39 Å and 4 Ba at 3.49 Å"}, "shortest_distances_of_other_pairs_Å": {"Si–Si": 3.78}, "lowest_mixture_of_other_formulas": [{"formula": "BaPd2Si2", "space_group": "C2/c", "share_of_atoms": 0.5, "formation_energy_eV_per_atom": -0.771, "structure_is_by_analogy": true}, {"formula": "BaRh2Si2", "space_group": "P2_1/c", "share_of_atoms": 0.5, "formation_energy_eV_per_atom": -0.959, "structure_is_from": "the Materials Project"}], "energy_above_that_mixture_meV_per_atom": 95}, "notes_on_the_results": {"notes": ["The formation energy is relative to bcc Ba, fcc Rh, fcc Pd (ferromagnetic in r²SCAN, unlike the real metal; the moments lower that metal by about 10 meV per Pd atom) and diamond Si.", "No lower state came from starting with parallel or opposed spins."]}, "run_times": {"relaxation_and_ground_state": ["The learned potential PET-MAD, first guess at the structure, which DFT may not use (5 atoms): 13 s on 4 vCPUs (AMD EPYC).", "r²SCAN single point, 8 runs: from 6 s (5 atoms, 288 k-points, light settings) to 40 s (10 atoms, 144 k-points, spin-polarised, light settings) on 4 vCPUs, summing to 1.8 min.", "r²SCAN single point (10 atoms, 144 k-points, spin-polarised, light settings): 19 s on 16 vCPUs (Intel Xeon).", "r²SCAN relaxation (5 atoms, 400 k-points, 5 steps): 11 s on 4 vCPUs (Intel Xeon).", "r²SCAN single point with band energies (5 atoms, 400 k-points, bands at 184 k-points): 33 s on 4 vCPUs (Intel Xeon).", "Together these used 16 vCPU-minutes."]}}